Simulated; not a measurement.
{"formula": "C16H16N2O2S", "space_group": "P-1", "property": "effective masses", "method": {"name": "r²SCAN+rVV10 without spin–orbit coupling or phonons, as the bare bands' conductivity masses, averaged over each edge's carriers at 300 K", "program": "The DFT code and BoltzTraP2 26.3.1"}, "notes": ["A carrier's mass is the harmonic mean over directions.", "The distance to the next band is the least at one k-point, among the states within 0.1 eV of the edge.", "A density-of-states mass gives the effective density of states at 300 K, and can lie under the conductivity mass where a band isn't parabolic.", "Values are capped at 50 mₑ. A heavier mass is only rough, and the interpolation's noise can make it far too light.", "Coordinates of k are in the reciprocal axes of the conventional cell.", "The remaining notes are on the crystal's structure and ground state.", "In a crystal of molecules, the gap in r²SCAN+rVV10 was typically 35 to 45% narrower than by G₀W₀ in our tests."], "values": {"electron_mass_mₑ": 7.1, "electron_masses_by_direction_mₑ": {"at 6° from the normal to the bc plane": 3.6, "at 8° from c": 9.2, "at 8° from the normal to the ac plane": 30}, "electron_density_of_states_mass_mₑ": 5.1, "effective_density_of_conduction_states_at_300_K_per_cm3": 2.9e+20, "conduction_bottom_at": "zone-boundary point k = (0.5, 0, −0.5)", "distance_to_the_next_conduction_band_eV": 0.14, "hole_mass_mₑ": 5.8, "hole_masses_by_direction_mₑ": {"along a": 2.2, "at 3° from c": 17, "normal to the ac plane": "over 50"}, "hole_density_of_states_mass_mₑ": 6.6, "effective_density_of_valence_states_at_300_K_per_cm3": 4.2e+20, "valence_top_at": "Γ", "distance_to_the_next_valence_band_eV": 0.01}, "structure": {"cell": {"a": 6.082, "b": 10.015, "c": 11.504, "alpha": 94.21, "beta": 93.44, "gamma": 94.38}, "sites": [["C", "2i", -0.0015, 0.1462, 0.095], ["C", "2i", 0.0032, 0.1344, 0.6923], ["C", "2i", 0.0222, 0.2807, 0.28], ["C", "2i", 0.0653, 0.3859, 0.8103], ["C", "2i", 0.0886, 0.8186, 0.7985], ["C", "2i", 0.119, 0.6974, 0.167], ["C", "2i", 0.1494, 0.8256, 0.2282], ["C", "2i", 0.1849, 0.2193, 0.6714], ["C", "2i", 0.2006, 0.2066, 0.0687], ["C", "2i", 0.2156, 0.3461, 0.7307], ["C", "2i", 0.2236, 0.3413, 0.2511], ["C", "2i", 0.2451, 0.4855, 0.425], ["C", "2i", 0.2744, 0.6464, 0.081], ["C", "2i", 0.3153, 0.3033, 0.1466], ["C", "2i", 0.3421, 0.9192, 0.2084], ["C", "2i", 0.3929, 0.9067, 0.6815], ["H", "2i", 0.0183, 0.9651, 0.3531], ["H", "2i", 0.0488, 0.6916, 0.6391], ["H", "2i", 0.0957, 0.9262, 0.9669], ["H", "2i", 0.0888, 0.4856, 0.8551], ["H", "2i", 0.0844, 0.5234, 0.4048], ["H", "2i", 0.227, 0.4044, 0.4834], ["H", "2i", 0.2407, 0.5382, 0.0626], ["H", "2i", 0.2535, 0.6948, -0.0005], ["H", "2i", 0.2704, 0.1775, -0.013], ["H", "2i", 0.2998, 0.1872, 0.6084], ["H", "2i", 0.3556, 0.4147, 0.7149], ["H", "2i", 0.3571, 0.5672, 0.4665], ["H", "2i", 0.364, 0.9478, 0.8502], ["H", "2i", 0.362, 0.9821, 0.3837], ["H", "2i", 0.4471, 0.6679, 0.1126], ["H", "2i", 0.4736, 0.3513, 0.1278], ["O", "2i", 0.3405, 0.4406, 0.3206], ["O", "2i", 0.4268, 0.9226, 0.1141], ["N", "2i", 0.2907, 0.8884, 0.7796], ["N", "2i", 0.4209, 0.003, 0.3053], ["S", "2i", 0.3172, 0.837, 0.5467]], "relaxed_in": "r²SCAN+rVV10", "starting_structure": "a measured one from the Crystallography Open Database"}, "ground_state": {"method": "r²SCAN+rVV10", "program": "dft", "energy_above_hull_meV_per_atom": 184, "magnetic_order": "none"}, "notes_on_the_results": {"notes": ["Holes, whose edge lies at Γ: 2.23 mₑ along a, 16.7 at 3° from c and 120 normal to the ac plane, with a harmonic mean of 5.81. Their density-of-states mass, with all bands and valleys, is 6.59 mₑ. At the edge's own wavevector, the next band lies 0.06 eV lower. Among the states within 0.1 eV of the edge, that vertical distance falls to about 0.01 eV.", "The remaining notes are on the crystal's structure and ground state.", "Its volume ends 6% smaller than in the measured structure from which it began. The calculation leaves out thermal and zero-point expansion."], "on_the_method": {"known_error": "We have no test on crystals of molecules or on bands as narrow as its electrons' and holes', whose masses depend strongly on the functional, and whose real carriers often hop as small polarons."}}, "run_times": {"this_property": ["r²SCAN+rVV10 single point with band energies, 5 runs (74 atoms, 16 k-points): from 10 s (bands at 7 k-points) to 2.2 min (bands at 320 k-points) on 16 vCPUs, summing to 5.8 min.", "BoltzTraP2, band interpolation and Boltzmann transport (74 atoms, 5 bands, 286 irreducible k-points): 3 s on 4 vCPUs (Intel Xeon).", "Together these used 92 vCPU-minutes."]}}